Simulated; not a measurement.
{"formula": "TaV4Mn5", "space_group": "P4/mmm", "property": "relaxed structure and formation energy", "method": {"name": "r²SCAN", "program": "dft", "known_error": "On magnetic metals in our tests, it missed measured formation enthalpies by 0.08 eV per atom and volumes by 2% on average. Its competing phases and elements may have used any of our builds. Put on one zero, their energies agreed within 0.13 meV per atom in nine of ten, but about one magnetic run in fifty ended in another state."}, "notes": ["A learned potential took the relaxation's first steps, and DFT finished it. No distortion of lower symmetry was looked for, except any that an order of spins or orbitals brings, so the crystal may be unstable against one.", "The values with spin–orbit coupling rest on a further run, with no atom moved and the spins started along c. All the others leave it out.", "The hull is built from a list of measured and predicted phases of these elements, in the same method. Most of those were relaxed by a learned potential and then loosely by DFT, which in a few left the potential's cell as it was.", "In our tests the cohesive energies of 22 transition metals missed by 0.4 eV per atom on average, and a compound carries its elements' errors in proportion.", "The states at the Fermi level are averaged over about 0.1 eV.", "A label such as V1 counts that element's sites, in the structure's order.", "The formation energy is relative to bcc Ta, bcc V and antiferromagnetic δ-Mn (lower in r²SCAN than its usual form).", "Our list of phases has no other structure of this formula, so none was compared.", "r²SCAN can give a metal moments that are too large, or that the real one lacks, and can choose the wrong order.", "r²SCAN's large moments on V made several metals' volumes over 5% too large in our tests."], "structure": {"cell": {"a": 2.958, "c": 15.585}, "sites": [["Ta", "1a", 0, 0, 0], ["V", "2g", 0, 0, 0.2102], ["V", "2g", 0, 0, 0.4036], ["Mn", "1d", 0.5, 0.5, 0.5], ["Mn", "2h", 0.5, 0.5, 0.1177], ["Mn", "2h", 0.5, 0.5, 0.3081]], "relaxed_in": "r²SCAN", "before_relaxation": {"source": "a calculated one from the Alexandria database", "space_group": "P4/mmm", "cell": {"a": 2.915, "c": 14.594}, "sites": [["Ta", "1a", 0, 0, 0], ["V", "2g", 0, 0, 0.2063], ["V", "2g", 0, 0, 0.4022], ["Mn", "1d", 0.5, 0.5, 0.5], ["Mn", "2h", 0.5, 0.5, 0.1098], ["Mn", "2h", 0.5, 0.5, 0.3045]]}}, "values": {"formation_energy_eV_per_atom": -0.18, "energy_above_hull_meV_per_atom": 25, "cohesive_energy_eV_per_atom": 4.46, "band_gap_eV": 0.0, "states_at_fermi_level_per_eV_per_atom": 0.52, "unenhanced_sommerfeld_coefficient_mJ_per_K2_per_mol_of_atoms": 1.23, "density_g_per_cm3": 8.03, "volume_Å3_per_atom": 13.63, "magnetic_order": "antiferromagnetic", "kind_of_order_is_decided_in_this_method": true, "net_moment_μB_per_formula_unit": 0.0, "formation_energy_with_spin_orbit_eV_per_atom": -0.182, "band_gap_with_spin_orbit_eV": 0.0, "states_at_fermi_level_with_spin_orbit_per_eV_per_atom": 0.52, "dimensions_of_bonding": 3, "is_polar": false, "nearest_neighbours_Å": {"V–Mn": 2.54, "Ta–Mn": 2.78}, "neighbours": {"Ta": "8 Mn at 2.78 Å, 4 Ta at 2.96 Å and 2 V at 3.28 Å", "V1": "8 Mn (4 at 2.54 and 4 at 2.59 Å), 5 V (4 at 2.96 and 1 at 3.01 Å) and 1 Ta at 3.28 Å", "V2": "8 Mn (4 at 2.57 and 4 at 2.58 Å) and 6 V (4 at 2.96 and 2 at 3.01 Å)", "Mn1": "8 V at 2.58 Å and 6 Mn (4 at 2.96 and 2 at 2.99 Å)", "Mn2": "4 V at 2.54 Å, 4 Ta at 2.78 Å and 5 Mn (4 at 2.96 and 1 at 2.97 Å)", "Mn3": "8 V (4 at 2.57 and 4 at 2.59 Å) and 6 Mn (4 at 2.96, 1 at 2.97 and 1 at 2.99 Å)"}, "lowest_mixture_of_other_formulas": [{"formula": "VMn", "space_group": "Pm-3m", "share_of_atoms": 0.8, "formation_energy_eV_per_atom": -0.224, "structure_is_from": "the Materials Project"}, {"formula": "TaMn", "space_group": "Pm-3m", "share_of_atoms": 0.2, "formation_energy_eV_per_atom": -0.131, "structure_is_by_analogy": true}], "energy_above_that_mixture_meV_per_atom": 25}, "run_times": {"relaxation_and_ground_state": ["The learned potential PET-OMat, first guess at the structure, which DFT may not use (10 atoms): 7 s on 4 vCPUs (Intel Xeon).", "r²SCAN single point, 6 runs (10 atoms, spin-polarised): from 34 s (72 k-points) to 80 s (392 k-points, light settings) on 4 vCPUs (AMD EPYC), summing to 6.5 min.", "r²SCAN single point, 4 runs (spin-polarised, light settings): from 94 s (20 atoms, 200 k-points) to 2.1 min (10 atoms, 324 k-points) on 16 vCPUs (AMD EPYC), summing to 7.0 min.", "r²SCAN relaxation, 6 runs: from 10 s (10 atoms, 324 k-points, 6 steps) to 42 s (20 atoms, 162 k-points, spin-polarised, 7 steps) on 16 vCPUs (AMD EPYC), summing to 2.8 min.", "r²SCAN single point, 81 runs (10 atoms): from 8 s (324 k-points, light settings) to 62 s (324 k-points, spin-polarised, light settings) on 4 vCPUs (AMD EPYC), summing to 42 min.", "r²SCAN single point, 12 runs (20 atoms, spin-polarised): from 12 s (196 k-points, light settings) to 57 s (162 k-points, light settings) on 16 vCPUs, summing to 4.0 min.", "r²SCAN single point with band energies (20 atoms, 338 k-points, bands at 126 k-points, spin-polarised): 59 s on 16 vCPUs (AMD EPYC).", "r²SCAN single point with density of states (20 atoms, 98 k-points, 784-point k-mesh for the density of states, spin-polarised): 28 s on 16 vCPUs (AMD EPYC).", "r²SCAN+SOC single point with density of states (20 atoms, 98 k-points, 784-point k-mesh for the density of states): 1.7 min on 16 vCPUs (AMD EPYC).", "Together these used 7.8 vCPU-hours."]}}